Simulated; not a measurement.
{"formula": "Sr2NAt", "space_group": "R-3m", "property": "refractive index and optical absorption", "method": {"name": "r²SCAN+rVV10 by independent particles, moved to HSE06's gap, without excitons, local fields, phonons or spin–orbit coupling", "program": "dft", "known_error": "In our tests on 54 crystals with direct gaps over 1.2 eV, it missed the refractive index measured below the gap by 3% on average, while Abbe numbers were about a quarter too high, and absorption near the edge was often only half the measured."}, "notes": ["If p, d or f levels of At form a band edge, spin–orbit coupling mixes them, which can shrink the spread between polarisations.", "The onsets share the error of HSE06's gap. We have no test against measurement on compounds of Po or At, and in our tests on 56 of Tl, Pb or Bi, HSE06 without spin–orbit coupling missed the measured gap by 0.5 eV on average, and was usually too wide.", "The remaining notes are on the crystal's structure and ground state.", "Nearly all the compounds of At from which the hull is built are copies of like elements' compounds, so a missing competing phase is likelier than usual.", "Spin–orbit coupling, left out unless a result names it, is strong in At. In our r²SCAN tests it raised four astatides' formation energies by 0.2 eV per At atom, lowered KAtF₄'s by as much, and narrowed the astatides' gaps by up to 0.9 eV.", "The gap in r²SCAN+rVV10 is typically 20 to 30% too narrow, by our tests.", "With spin–orbit coupling a gap in r²SCAN+rVV10 is usually too narrow, so it needn't be nearer the real one than the gap without."], "caution": "Some of these results are doubtful; see the notes after them.", "values": {"refractive_index_at_long_wavelengths": 2.33, "electronic_permittivity": 5.42, "refractive_index_at_589_nm": 2.52, "refractive_index_at_589_nm_by_polarisation": {"across c": 2.5, "along c": 2.56}, "birefringence_at_long_wavelengths": 0.055, "birefringence_at_589_nm": 0.058, "abbe_number": null, "onset_of_direct_absorption_at_1_per_μm_eV": 2.61, "onset_above_band_gap_eV": 0.16, "onset_of_direct_absorption_at_10_per_μm_eV": 3.22, "direct_absorption_at_589_nm_per_μm": 0, "efficiency_of_an_ideal_solar_cell_0.5_μm_thick_by_direct_absorption_percent": 9.8}, "structure": {"cell": {"a": 4.03, "c": 23.594}, "sites": [["Sr", "6c", 0, 0, 0.2781], ["N", "3a", 0, 0, 0], ["At", "3b", 0, 0, 0.5]], "relaxed_in": "r²SCAN+rVV10", "starting_structure": "a guess, made by putting other elements into another crystal's structure, with its cell estimated from like compounds, by learned potentials and a fit to DFT's volumes"}, "ground_state": {"method": "r²SCAN+rVV10", "program": "dft", "energy_above_hull_meV_per_atom": 0, "magnetic_order": "none"}, "notes_on_the_results": {"notes": ["Every transition is moved up by 0.39 eV, which makes the least direct gap 2.55 eV, as in HSE06. The band gap in HSE06 is 2.45 eV, and without phonons nothing is absorbed between the two.", "The transition across r²SCAN+rVV10's least direct gap, at Γ, is allowed: its Kane energy 2|p|²/m is 4.09 eV, as a mean over polarisations (6.1 across c and 0.00 along c). That is summed over the 2 transitions within about 0.03 eV of the lowest.", "Some polarisation reaches 1 per μm at 2.58 eV, and at 2.73 eV all of them do, a spread of 0.15 eV. By axis, it is first reached at 2.58 eV across c and 2.73 eV along c.", "Up to 10 eV, the mean ε₂, smoothed by 0.1 eV, has peaks of 7.7 at 3.9 eV, 5.3 at 5.5 eV and 7.1 at 7.0 eV.", "The mean index rises by 0.2337 from 656 to 486 nm, for an Abbe number of 6.5, which doesn't count, since the crystal absorbs at or near those wavelengths.", "Sunlight (AM1.5G) offers 6.8 mA/cm² above the band gap of 2.45 eV, of which a film 500 nm thick on a mirror, with no reflection at its front, absorbs 5.0 by direct transitions. With only the radiative loss of a perfect absorber with that gap, a film's efficiency would be 9.8%.", "Spin–orbit coupling, which is left out, narrows the least direct gap by 0.71 eV, and may move the onsets by as much. The absorption at 589 nm could then be much stronger. A solar cell's efficiency could be far from this one."]}, "run_times": {"this_property": ["HSE06 single point with band energies (4 atoms, 100 k-points, bands at 2 k-points): 18 s on 16 vCPUs (AMD EPYC).", "r²SCAN+rVV10 single point with independent-particle optics, 2 runs (4 atoms, 196 k-points): 12 s (1 k-point for the optics, 19 empty bands) and 1.8 min (31 empty bands, k·p interpolation between the k-points) on 4 vCPUs (AMD EPYC).", "Together these used 13 vCPU-minutes."]}}